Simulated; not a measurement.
{"property": "core-level binding energies and their shifts (XPS)", "surface": "bare Ta(110)", "species": "What this step leaves on the surface.", "step": "Dissociative adsorption, on bare Ta(110): TaCl₅ dissociates at its bond to Cl", "equation": "TaCl₅ → TaCl₄* + Cl*", "notation": "A star marks what is bound to the surface.", "molecules": ["TaCl₅, tantalum pentachloride"], "structure_from": "r²SCAN+rVV10 in our DFT code relaxed it, after a search with a learned potential. In that functional the step's energy is -6.19 eV, where a negative one is downhill. That doesn't show that the step occurs, and the product may have lower forms.", "series": ["Core levels after a step on several surfaces: TaCl₅ dissociates at its bond to Cl, changing the surface", "Core levels after a step on bare Ta(110): MCl₅ dissociates at its bond to Cl, changing the central atom M", "Core levels after a step on bare Ta(110): TaL₅ dissociates at its bond to L, changing the ligand L"], "slab": "The slab was cut from the bulk crystal, with 4 atomic layers. The lowest 2 are held at the bulk's places. Here its cell has 65 Ta and 5 Cl in all, on 1.23 nm², which makes 0.81 of the added species per nm².", "definition": "A binding energy is the energy that takes one electron out of that atom's core shell, with the other electrons relaxed and the nuclei held, as in the main line of an X-ray photoelectron spectrum (XPS). It counts from the Fermi level. For a shift from a gas, the clean face's work function is added. A shift is this line less the other, so that a positive one is a higher binding energy. Its initial-state part is the change in the depth of the shell's Kohn–Sham level without a hole, and its final-state part is the rest, which is negative where the hole is better screened. Satellites, multiplets and vibrations are left out.", "method": "Plane-wave PAW DFT in VASP 6.6.1, in r²SCAN, RPBE and PBEsol, all on that one structure, with a cutoff of 450 eV, real-space projectors, Gaussian smearing of 0.15 eV, a shifted 3×3 mesh, and the Coulomb kernel cut off across the vacuum. The PAW files are Ta_pv and Cl_GW. Each energy is the difference of two self-consistent total energies, with and without the hole (ΔSCF). The hole is spherical and has no spin, and the rest of the core is frozen. The runs have no spin. The electron goes to the Fermi level. Our own classical correction, for a charge and its mirror image with the calculated dipole, takes out the repulsion of the hole's periodic images. Charges are Bader's, from critic2, and count the hole's own. They're only a rough guide to a shift, since a hole makes its atom's basin swell, and the border between two atoms of one element moves easily. So a species' gain of Bader electrons overstates what the hole draws from the slab, most of all where its atom is bonded to the surface. A bond here is a distance within about 0.4 Å of the sum of two covalent radii.", "scale": "The calculation gives only differences, so each functional is made to match one measured line of each element, which no shift depends on: Ta 4f7/2 at 21.6 eV from the Fermi level in tantalum (as given by the X-Ray Data Booklet); Cl 2p3/2 at 207.39 eV in HCl gas (as given by Beach, 1985).", "known_errors": "Our lab check was on faces of metals, clean and with atoms or small molecules. r²SCAN missed 19 measured shifts of the substrate's own top atoms by 0.07 eV on average, or 20% of their mean size (RPBE by 0.06 eV and PBEsol by 0.06 eV), and by 0.1 at most, and had the right sign in 15 of the 15 of 0.2 eV or more. It missed 34 binding energies by 0.20 eV on average, or 0.05% (RPBE by 0.26 eV and PBEsol by 0.27 eV), and by 0.7 at most. In a change of those from one species or surface to another it missed by 0.29 eV, or 23% of the changes' mean size. That met our own marks. It had no case like this one, with such a species on this sort of substrate, so these values' errors may be larger. A transition metal's own line in a compound is less sure: r²SCAN missed 6 measured shifts of Ti, Cr, Fe and Co between gases by 0.45 eV on average, or 18% (HSE06 by 0.30 eV). On the molecules by which we chose the PAW files, r²SCAN's shifts differed on average from those of all-electron PySCF, whose whole core relaxes, by 0.19 eV for Ta (6%; 3 molecules; 0.07 eV in the final-state part alone) and 0.09 eV for Cl (3%; 7 molecules; 0.03 eV in the final-state part alone). In tests on Al, Cu or Ru, a line moved by 0.02 eV on average and 0.07 at most with the holes twice as far apart, at the same coverage (6 holes, in PBEsol); by 0.01 eV on average and 0.02 at most with a finer k-mesh (6 holes, in PBEsol); by 0.04 eV on average and 0.14 at most with a cutoff of 600 eV and exact projectors (6 holes, in r²SCAN). At the top of a tall species the holes' distance moved one by 0.11 eV. No thicker slab of a metal was tested. No shift of a surface species from a free molecule was checked against measurements, and such a one also has the error of the face's vacuum level. The lines are for this coverage, and include the field of the species in the other cells. In three PBEsol tests outside metals, a quarter of the coverage moved a line by 0.14 to 0.37 eV, or 14 to 27% of the species' change to the vacuum level. A line also depends on its structure: bonds 0.02 Å shorter moved one molecule's Hf 4f by 0.22 eV.", "doubts_on_the_structure": ["Each line's atom is described by its bonds in the structure that was used."], "substrate": {"about": "Its own lines are of a hole in a supercell of 64 atoms of the bulk crystal, at the slab's calculated lattice. The scales' crystals have lattices of their own, so even a pure metal's line can differ a little from the one that sets its scale.", "binding_energy_eV": {"Ta 4f7/2": {"r²SCAN": 21.57, "RPBE": 21.57, "PBEsol": 21.57}}, "clean_face's_work_function_eV": {"r²SCAN": 4.89, "RPBE": 4.66, "PBEsol": 4.88}, "work_function_with_the_species_in_r²SCAN_eV": 4.39}, "lines": [{"line": "Ta 4f7/2", "atom": "Ta1", "which_is": "Ta in Cl4Ta, bonded to 4 Cl, and to Ta of the surface", "atoms_like_it_with_itself": 1, "bond_lengths_ang": {"Cl": [2.44, 2.44, 2.51, 2.52], "surface Ta": [2.45]}, "height_over_the_clean_face's_outermost_heavy_atom_ang": 2.1, "binding_energy_eV": {"r²SCAN": 23.19, "RPBE": 23.06, "PBEsol": 23.04}, "shifts": [{"from": "the substrate's own line", "eV": {"r²SCAN": 1.62, "RPBE": 1.5, "PBEsol": 1.48}, "initial-state_part_in_r²SCAN_eV": 1.94, "final-state_part_in_r²SCAN_eV": -0.32}, {"from": "free TaCl5's Ta bonded to 5 Cl", "eV": {"r²SCAN": -5.77, "RPBE": -5.58, "PBEsol": -5.33}, "initial-state_part_in_r²SCAN_eV": -2.38, "final-state_part_in_r²SCAN_eV": -3.39}], "in_r²SCAN": {"bader_charge_without_and_with_the_hole_e": [1.23, 0.74], "species'_gain_of_bader_electrons_with_the_hole": 1.33, "correction_for_the_hole's_images_already_included_eV": 0.0}}, {"line": "Cl 2p3/2", "atom": "Cl2", "which_is": "Cl, bonded to 3 Ta of the surface", "atoms_like_it_with_itself": 1, "bond_lengths_ang": {"surface Ta": [2.52, 2.55, 2.75]}, "height_over_the_clean_face's_outermost_heavy_atom_ang": 1.8, "binding_energy_eV": {"r²SCAN": 199.83, "RPBE": 199.83, "PBEsol": 199.83}, "shifts": [{"from": "free TaCl5's Cl bonded to Ta (the mean of 5 such atoms, at 205.97 eV in r²SCAN, which lie from 205.54 to 206.26)", "eV": {"r²SCAN": -1.24, "RPBE": -1.37, "PBEsol": -1.25}, "initial-state_part_in_r²SCAN_eV": 1.27, "final-state_part_in_r²SCAN_eV": -2.51}], "in_r²SCAN": {"bader_charge_without_and_with_the_hole_e": [-0.72, -0.17], "species'_gain_of_bader_electrons_with_the_hole": 0.5, "correction_for_the_hole's_images_already_included_eV": 0.0}}, {"line": "Cl 2p3/2", "atom": "Cl3", "which_is": "Cl in Cl4Ta, bonded to Ta, and to 2 Ta of the surface", "atoms_like_it_with_itself": 2, "bond_lengths_ang": {"Ta": [2.51], "surface Ta": [2.64, 2.73]}, "height_over_the_clean_face's_outermost_heavy_atom_ang": 2.4, "binding_energy_eV": {"r²SCAN": 199.71, "RPBE": 199.71, "PBEsol": 199.73}, "shifts": [{"from": "free TaCl5's Cl bonded to Ta (the mean of 5 such atoms, at 205.97 eV in r²SCAN, which lie from 205.54 to 206.26)", "eV": {"r²SCAN": -1.37, "RPBE": -1.49, "PBEsol": -1.35}, "initial-state_part_in_r²SCAN_eV": 1.03, "final-state_part_in_r²SCAN_eV": -2.4}], "in_r²SCAN": {"bader_charge_without_and_with_the_hole_e": [-0.71, -0.14], "species'_gain_of_bader_electrons_with_the_hole": 0.66, "correction_for_the_hole's_images_already_included_eV": 0.0}}, {"line": "Cl 2p3/2", "atom": "Cl4", "which_is": "Cl in Cl4Ta, bonded to Ta, and to Ta of the surface", "atoms_like_it_with_itself": 2, "bond_lengths_ang": {"Ta": [2.44], "surface Ta": [2.55]}, "height_over_the_clean_face's_outermost_heavy_atom_ang": 2.7, "binding_energy_eV": {"r²SCAN": 199.21, "RPBE": 199.22, "PBEsol": 199.23}, "shifts": [{"from": "free TaCl5's Cl bonded to Ta (the mean of 5 such atoms, at 205.97 eV in r²SCAN, which lie from 205.54 to 206.26)", "eV": {"r²SCAN": -1.87, "RPBE": -1.97, "PBEsol": -1.85}, "initial-state_part_in_r²SCAN_eV": 0.52, "final-state_part_in_r²SCAN_eV": -2.39}], "in_r²SCAN": {"bader_charge_without_and_with_the_hole_e": [-0.67, -0.1], "species'_gain_of_bader_electrons_with_the_hole": 0.69, "correction_for_the_hole's_images_already_included_eV": -0.01}}, {"line": "Ta 4f7/2", "atom": "Ta5", "which_is": "surface Ta bonded to 10 Ta, and to Cl of the species", "atoms_like_it_with_itself": 9, "bond_lengths_ang": {"Ta": "2.81 to 3.37", "species Cl": [2.73]}, "height_over_the_clean_face's_outermost_heavy_atom_ang": 0.1, "binding_energy_eV": {"r²SCAN": 22.15, "RPBE": 22.12, "PBEsol": 22.13}, "shifts": [{"from": "the substrate's own line", "eV": {"r²SCAN": 0.58, "RPBE": 0.55, "PBEsol": 0.56}, "initial-state_part_in_r²SCAN_eV": 0.71, "final-state_part_in_r²SCAN_eV": -0.13}], "in_r²SCAN": {"bader_charge_without_and_with_the_hole_e": [0.11, -0.57], "range_of_the_like_atoms'_initial-state_shifts_from_this_one_eV": [-0.13, 0.2], "correction_for_the_hole's_images_already_included_eV": 0.0}}, {"line": "Ta 4f7/2", "atom": "Ta6", "which_is": "surface Ta bonded to 10 Ta, and to Ta of the species", "atoms_like_it_with_itself": 1, "bond_lengths_ang": {"Ta": "2.62 to 3.32", "species Ta": [2.45]}, "height_over_the_clean_face's_outermost_heavy_atom_ang": -0.3, "binding_energy_eV": {"r²SCAN": 21.35, "RPBE": 21.34, "PBEsol": 21.34}, "shifts": [{"from": "the substrate's own line", "eV": {"r²SCAN": -0.21, "RPBE": -0.22, "PBEsol": -0.23}, "initial-state_part_in_r²SCAN_eV": -0.3, "final-state_part_in_r²SCAN_eV": 0.09}], "in_r²SCAN": {"bader_charge_without_and_with_the_hole_e": [-0.17, -0.94], "correction_for_the_hole's_images_already_included_eV": 0.0}}], "agreement_of_the_functionals": {"shifts_whose_sign_they_agree_on": 7, "shifts_whose_sign_they_disagree_on": 0, "their_mean_span": "0.15 eV, or 8% of the shifts' mean size"}, "clean_face's_top_atoms'_binding_energies_in_r²SCAN_eV": ["Ta bonded to 10 Ta, 0.0 Å deep: 21.91", "Ta bonded to 14 Ta, 2.2 Å deep: 21.58"], "structure": {"about": "In Å, with z along the outward normal. The atoms with lines are numbered, and the rest of the species and the slab's nearest atoms follow.", "cell_ang": [[11.41, 0.0, 0.0], [-3.803, 10.757, 0.0], [0.0, 0.0, 20.0]], "atoms": ["Ta1 0.00 0.00 0.00", "Cl2 -5.06 1.53 -0.26", "Cl3 -2.22 -1.15 0.26", "Cl4 0.93 -2.17 0.62", "Ta5 -1.89 -2.64 -2.00", "Ta6 -0.03 0.00 -2.45", "Cl 2.23 1.14 0.21", "Cl -0.92 2.18 0.62", "Ta -5.77 -0.09 -2.06", "Ta -3.78 2.77 -2.08", "Ta 0.98 -2.66 -1.88", "Ta -1.00 2.67 -1.88", "Ta -1.01 -1.42 -4.43", "Ta 0.99 1.42 -4.42", "Ta -2.87 0.03 -2.01", "Ta 2.82 -0.08 -2.05", "Ta 1.89 2.67 -2.00", "Ta -6.68 2.76 -2.10", "Ta -1.00 -5.30 -2.13", "Ta -2.86 -4.03 -4.32", "Ta -4.77 -2.71 -2.14", "Ta -1.94 1.37 -4.36", "Ta 1.90 -1.37 -4.38", "Ta -3.82 -1.33 -4.32", "Ta 0.01 -4.04 -4.33", "Ta -3.84 -5.39 -2.08"]}, "run_times": ["the ground state of a slab in VASP, in PBEsol and then RPBE and then r²SCAN (70 atoms): 1,726 s on 16 vCPUs (AMD EPYC).", "a core hole of a slab in VASP, in PBEsol and then RPBE and then r²SCAN, 6 runs (70 atoms): 1,534 to 2,948 s each on 16 vCPUs (AMD EPYC)."]}